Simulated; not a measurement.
{"formula": "Ra2YbWO6", "space_group": "Fm-3m", "property": "relaxed structure and formation energy", "method": {"name": "r²SCAN+U (U = 3 eV on W)", "program": "dft", "known_error": "On oxides and halides with a U in our tests, it missed measured formation enthalpies by 0.03 eV per atom and volumes by 1% on average."}, "notes": ["A learned potential took the relaxation's first steps, and DFT finished it. No distortion of lower symmetry was looked for, except any that an order of spins or orbitals brings, so the crystal may be unstable against one.", "The hull is built from a list of measured and predicted phases of these elements, in the same method. Most of those were relaxed by a learned potential and then loosely by DFT, which in a few left the potential's cell as it was.", "The energies of the metals with a U, and of O₂, F₂ and Cl₂, each have a shift that is fitted to measured formation enthalpies.", "The formation energy is relative to bcc Ra, fcc Yb, W's fitted energy and O₂'s fitted energy.", "Nearly all the compounds of Ra from which the hull is built are copies of like elements' compounds, so a missing competing phase is likelier than usual.", "r²SCAN binds trivalent Yb too weakly, by about 0.6 eV for each Yb atom beyond its usual error, and divalent YbCl₂ by 0.4, in our tests against measurement. It also puts Yb's filled 4f levels too high, which narrows the gap of a compound of divalent Yb or closes it.", "Radium has no stable isotope, so this crystal is radioactive.", "r²SCAN+U can choose the wrong magnetic order, or give one to a crystal that really has none."], "caution": "Some of these results are doubtful; see the notes after them.", "structure": {"cell": {"a": 8.48}, "sites": [["Ra", "8c", 0.25, 0.25, 0.25], ["Yb", "4a", 0, 0, 0], ["W", "4b", 0.5, 0.5, 0.5], ["O", "24e", 0.2688, 0, 0]], "relaxed_in": "r²SCAN+U (U = 3 eV on W)", "before_relaxation": {"source": "a guess, made by putting other elements into another crystal's structure, with its cell estimated from like compounds, by learned potentials and a fit to DFT's volumes", "space_group": "Fm-3m", "cell": {"a": 8.581}, "sites": [["Ra", "8c", 0.25, 0.25, 0.25], ["Yb", "4a", 0, 0, 0], ["W", "4b", 0.5, 0.5, 0.5], ["O", "24e", 0.2678, 0, 0]]}}, "values": {"formation_energy_eV_per_atom": -3.023, "energy_above_hull_meV_per_atom": 6, "band_gap_eV": 0.0, "states_at_fermi_level_per_eV_per_atom": 0.4, "unenhanced_sommerfeld_coefficient_mJ_per_K2_per_mol_of_atoms": 0.95, "density_g_per_cm3": 9.86, "volume_Å3_per_atom": 15.25, "magnetic_order": "ferrimagnetic", "kind_of_order_is_decided_in_this_method": true, "net_moment_μB_per_formula_unit": 0.0, "dimensions_of_bonding": 3, "is_polar": false, "nearest_neighbours_Å": {"W–O": 1.96, "Yb–O": 2.28, "Ra–O": 3.0}, "neighbours": {"Ra": "12 O at 3.00 Å [RaO₁₂ cuboctahedron]", "Yb": "6 O at 2.28 Å [YbO₆ octahedron]", "W": "6 O at 1.96 Å [WO₆ octahedron]", "O": "1 W at 1.96 Å, 1 Yb at 2.28 Å and 4 Ra at 3.00 Å"}, "shortest_distances_of_other_pairs_Å": {"Ra–Yb": 3.67, "Ra–W": 3.67}, "lowest_mixture_of_other_formulas": [{"formula": "Ra2WO5", "space_group": "Pnma", "share_of_atoms": 0.696, "formation_energy_eV_per_atom": -2.834, "structure_is_by_analogy": true}, {"formula": "Yb3O4", "space_group": "Pnma", "share_of_atoms": 0.152, "formation_energy_eV_per_atom": -3.537, "structure_is_from": "the Materials Project"}, {"formula": "Ra3Yb4O9", "space_group": "R-3", "share_of_atoms": 0.139, "formation_energy_eV_per_atom": -3.248, "structure_is_by_analogy": true}, {"formula": "W", "share_of_atoms": 0.013}], "energy_above_that_mixture_meV_per_atom": -61}, "notes_on_the_results": {"notes": ["The states at the Fermi level are averaged over about 0.1 eV. Its bands overlap so little that this average may be what gives it most of them, so they and the Sommerfeld coefficient are only rough.", "Through its 12 O, Ra shares faces with 6 Ra, 4 Yb and 4 W, and corners with 12 Ra. Through its 6 O, Yb shares faces with 8 Ra, and corners with 6 W. Through its 6 O, W shares faces with 8 Ra, and corners with 6 Yb.", "The crystal lies 6 meV per atom above another structure of this formula, one built by analogy with a form of Ba₂TbWO₆, in space group I4/mmm. That structure has a formation energy of −3.029 eV per atom and 15.3 Å³ per atom, and is listed with 10 atoms in its primitive cell. On its own mesh of k-points, that structure's gap is zero in r²SCAN+U (a full calculation may find another magnetic order, and a gap that differs by about 1 eV).", "The relaxed crystal is itself among the listed phases, one built by analogy with a form of Ba₂YWO₆.", "The lowest calculated mixture of competing phases rests on the fitted energy of W, with which that metal's compounds are usually off by 0.1 eV for each of its atoms, and seldom by over 0.3. Alloys and other metal-rich compounds of W are left out in r²SCAN+U, and one of them might lower the mixture.", "The starting structure's symmetry leaves electrons in a partly filled degenerate level, so strains that split it were tried too, and led to this state.", "A distortion to a lower symmetry strains the crystal by up to 0.4%, which is averaged out in the structure that is given.", "Occupations of the d shells' natural orbitals, out of 1 for each spin, with U = 3 eV on W: W, majority 0.64, 0.38 × 2, 0.36 × 2 and minority 0.38 × 2, 0.30 × 2, 0.27.", "The electrons with a U may settle in several states, and this is the lowest that a search found in this cell.", "Any gap is under 0.05 eV, as the valence and conduction bands touch or nearly do.", "Its bands and formation energy have no values with spin–orbit coupling, since the further runs for that didn't find the crystal's magnetic state again. Those runs have no gap, with the coupling or without it.", "The crystal comes out as a metal with its U, which suits insulators: a U favours moments, and an order of charges or orbitals that would open a gap can be missed."]}, "run_times": {"relaxation_and_ground_state": ["The learned potential PET-MAD, first guess at the structure, which DFT may not use (10 atoms): 22 s on 4 vCPUs (AMD EPYC).", "r²SCAN+U single point, 15 runs: from 19 s (10 atoms, 6×6×6 k-mesh, light settings) to 5.1 min (10 atoms, 6×6×6 k-mesh, spin-polarised, light settings) on 4 vCPUs (Intel Xeon), summing to 36 min.", "r²SCAN+U single point, 6 runs (20 atoms, spin-polarised): from 79 s to 15 min (both of those: 108 k-points, light settings) on 16 vCPUs, summing to 52 min.", "r²SCAN+U relaxation, 4 runs (spin-polarised): from 35 s (10 atoms, 6×6×6 k-mesh, 6 steps) to 52 min (20 atoms, 256 k-points, 8 steps) on 16 vCPUs, summing to 68 min.", "r²SCAN+U relaxation (10 atoms, 6×6×6 k-mesh, 5 steps): 51 s on 4 vCPUs (Intel Xeon).", "r²SCAN+U relaxation, with its SCF unconverged, 2 runs (spin-polarised): 34 s (10 atoms, 7×7×7 k-mesh) and 92 s (20 atoms, 256 k-points) on 16 vCPUs (AMD EPYC).", "r²SCAN+U search for the lowest filling of the orbitals (10 atoms, 16 k-points, spin-polarised, light settings): 72 s on 4 vCPUs (Intel Xeon).", "r²SCAN+U single point with band energies, 2 runs (10 atoms, 676 k-points, spin-polarised): 82 s (bands at 21 k-points) and 5.3 min (bands at 162 k-points) on 16 vCPUs.", "r²SCAN+U single point with density of states (10 atoms, 5×5×5 k-mesh, 10×10×10 k-mesh for the density of states, spin-polarised): 36 s on 16 vCPUs (Intel Xeon).", "r²SCAN+U+SOC single point with density of states (10 atoms, 5×5×5 k-mesh, 10×10×10 k-mesh for the density of states): 18 min on 16 vCPUs (Intel Xeon).", "Together these used 42 vCPU-hours."]}}